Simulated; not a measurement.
{"formula": "Ba3Ti2VO8", "space_group": "P-3m1", "property": "relaxed structure and formation energy", "method": {"name": "r²SCAN+U (U = 1.4 eV on Ti and 1 eV on V)", "program": "dft", "known_error": "On oxides and halides with a U in our tests, it missed measured formation enthalpies by 0.03 eV per atom and volumes by 1% on average. Its competing phases and elements may have used any of our builds. Put on one zero, their energies agreed within 0.13 meV per atom in nine of ten, but about one magnetic run in fifty ended in another state."}, "notes": ["A learned potential took the relaxation's first steps, and DFT finished it. No distortion of lower symmetry was looked for, except any that an order of spins or orbitals brings, so the crystal may be unstable against one.", "The hull is built from a list of measured and predicted phases of these elements, in the same method. Most of those were relaxed by a learned potential and then loosely by DFT, which in a few left the potential's cell as it was.", "The energies of the metals with a U, and of O₂, F₂ and Cl₂, each have a shift that is fitted to measured formation enthalpies.", "A label such as Ba1 counts that element's sites, in the structure's order.", "The formation energy is relative to bcc Ba, Ti's fitted energy, V's fitted energy and O₂'s fitted energy.", "Our list of phases has no other structure of this formula, so none was compared.", "Its gap is called direct or indirect in the zone of the magnetic cell, which is twice as large as the crystal's primitive cell and folds its bands.", "In our tests on oxides, the gap in r²SCAN with a U missed measured ones by 0.5 eV on average, and was about as often too wide as too narrow.", "r²SCAN+U can choose the wrong magnetic order, or give one to a crystal that really has none."], "caution": "Some of these results are doubtful; see the notes after them.", "values": {"formation_energy_eV_per_atom": -3.156, "energy_above_hull_meV_per_atom": 26, "band_gap_eV": 2.24, "gap_is_direct": false, "least_direct_gap_eV": 2.32, "density_g_per_cm3": 5.24, "volume_Å3_per_atom": 15.55, "magnetic_order": "antiferromagnetic", "kind_of_order_is_decided_in_this_method": true, "net_moment_μB_per_formula_unit": 0.0, "dimensions_of_bonding": 3, "is_polar": false, "nearest_neighbours_Å": {"Ti–O": 1.78, "V–O": 2.15, "Ba–O": 2.48}, "neighbours": {"Ba1": "12 O (6 at 2.91 and 6 at 3.35 Å)", "Ba2": "10 O (1 at 2.48, 6 at 2.91 and 3 at 2.99 Å)", "Ti": "4 O (1 at 1.78 and 3 at 1.83 Å) [TiO₄ tetrahedron, angles 105 to 114°]", "V": "6 O at 2.15 Å [VO₆ octahedron, angles 85 to 95°]", "O1": "1 Ti at 1.78 Å and 4 Ba (1 at 2.48 and 3 at 3.35 Å)", "O2": "1 Ti at 1.83 Å, 1 V at 2.15 Å (Ti–O–V 165°) and 4 Ba (3 at 2.91 and 1 at 2.99 Å)"}, "shortest_distances_of_other_pairs_Å": {"Ba–Ti": 3.22, "Ba–V": 3.53, "Ti–V": 3.95}, "lowest_mixture_of_other_formulas": [{"formula": "Ba4Ti3O10", "space_group": "Fmm2", "share_of_atoms": 0.486, "formation_energy_eV_per_atom": -3.367, "structure_is_from": "the Materials Project"}, {"formula": "BaTiO3", "space_group": "R3m", "share_of_atoms": 0.286, "formation_energy_eV_per_atom": -3.412, "structure_is_from": "the Materials Project"}, {"formula": "Ba3V2O8", "space_group": "R-3m", "share_of_atoms": 0.186, "formation_energy_eV_per_atom": -3.077, "structure_is_from": "the Materials Project"}, {"formula": "V", "share_of_atoms": 0.043}], "energy_above_that_mixture_meV_per_atom": 26}, "structure": {"cell": {"a": 5.8, "c": 7.472}, "sites": [["Ba", "1a", 0, 0, 0], ["Ba", "2d", "1/3", "2/3", 0.3502], ["Ti", "2d", "1/3", "2/3", 0.7807], ["V", "1b", 0, 0, 0.5], ["O", "2d", "1/3", "2/3", 0.0187], ["O", "6i", 0.1666, 0.8334, 0.6811]], "relaxed_in": "r²SCAN+U (U = 1.4 eV on Ti and 1 eV on V)", "before_relaxation": {"source": "a calculated one from the Alexandria database", "space_group": "P-3m1", "cell": {"a": 5.883, "c": 7.559}, "sites": [["Ba", "1a", 0, 0, 0], ["Ba", "2d", "1/3", "2/3", 0.3478], ["Ti", "2d", "1/3", "2/3", 0.779], ["V", "1b", 0, 0, 0.5], ["O", "2d", "1/3", "2/3", 0.0157], ["O", "6i", 0.1672, 0.8328, 0.6814]]}}, "notes_on_the_results": {"notes": ["Through its 12 O, Ba1 shares faces with 6 Ba and 2 V, edges with 6 Ba and 6 Ti, and corners with 6 Ba. Through its 10 O, Ba2 shares faces with 6 Ba, 1 Ti and 3 V, edges with 3 Ti, and corners with 9 Ba and 1 Ti. Through its 4 O, Ti shares a face with 1 Ba, edges with 6 Ba, and corners with 1 Ba and 3 V. Through its 6 O, V shares faces with 8 Ba, and corners with 6 Ti.", "The lowest calculated mixture of competing phases rests on the fitted energy of V, with which that metal's compounds are usually off by 0.1 eV for each of its atoms, and seldom by over 0.3. Alloys and other metal-rich compounds of V are left out in r²SCAN+U, and one of them might lower the mixture.", "Occupations of the d shells' natural orbitals, out of 1 for each spin, with U = 1.4 eV on Ti and 1 eV on V: Ti, 0.28, 0.26 × 2, 0.22, 0.21 in both spins; V, majority 0.96 × 2, 0.95, 0.15 × 2 and minority 0.13 × 2, 0.05, 0.04 × 2."]}, "run_times": {"relaxation_and_ground_state": ["The learned potential PET-OMat, first guess at the structure, which DFT may not use (14 atoms): 9 s on 4 vCPUs (AMD EPYC).", "r²SCAN+U single point, 5 runs: from 9 s (14 atoms, 48 k-points, light settings) to 29 s (28 atoms, 32 k-points, spin-polarised, light settings) on 4 vCPUs (AMD EPYC), summing to 77 s.", "r²SCAN+U single point, 5 runs (spin-polarised): from 9 s (28 atoms, 24 k-points, light settings) to 26 s (28 atoms, 144 k-points) on 16 vCPUs (AMD EPYC), summing to 68 s.", "r²SCAN+U relaxation (14 atoms, 48 k-points, spin-polarised, 6 steps): 13 s on 16 vCPUs (AMD EPYC).", "r²SCAN+U single point with band energies, 2 runs (28 atoms, 144 k-points, spin-polarised): 42 s (bands at 42 k-points) and 48 s (bands at 74 k-points) on 16 vCPUs (AMD EPYC).", "Together these used 51 vCPU-minutes."]}}